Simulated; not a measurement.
{"material": "amorphous Fe₆₅Co₁₈Nb₁₇", "nominal_atomic_percent": {"Co": 18.0, "Fe": 65.0, "Nb": 17.0}, "how_its_cells_were_made": "The learned potential PET-OMat-S 1.0 cooled 4 melts of about 100 atoms (starting temperature 1700 to 1900 K) at 14 to 42 K/ps, with its pressure corrected to DFT's, to 45% of their starting temperature, and then to 300 K in a few ps. VASP, in r²SCAN at one k-point, with collinear spin from a ferromagnetic start, then relaxed each glass's atoms and volume at 0 K. So fast a quench leaves more disorder than a real glass has, and the composition may really crystallise or unmix.", "cell": "Number 1 of 4. One cell's values scatter about the glass's.", "atoms_in_the_cell": {"Co": 17, "Fe": 64, "Nb": 17}, "structure": {"method": "A learned potential's quench, relaxed in r²SCAN by VASP.", "cubic_cell_side_angstrom": 10.809, "positions_angstrom": {"Co": [[5.13, 4.55, 7.59], [4.49, 8.43, 6.45], [9.14, 7.33, 7.41], [4.78, 2.46, 4.15], [10.41, 10.39, 9.88], [3.72, 9.86, 1.19], [8.57, 8.49, 0.36], [3.03, 3.53, 5.93], [5.68, 6.43, 5.89], [10.62, 5.37, 1.29], [6.19, 6.1, 3.5], [3.3, 10.5, 6.74], [2.55, 8.11, 8.56], [1.29, 7.98, 3.91], [6.13, 10.35, 6.97], [7.96, 1.03, 7.14], [4.94, 0.22, 5.04]], "Fe": [[7.91, 0.02, 0.33], [6.74, 4.66, 1.3], [8.67, 5.97, 0.41], [9.77, 2.85, 7.2], [2.51, 3.48, 3.34], [9.4, 5.19, 8.5], [2.94, 3.3, 0.08], [7.98, 7.29, 2.45], [3.97, 7.68, 10.81], [3.85, 7.11, 4.33], [3.08, 3.58, 8.45], [1.72, 8.91, 10.77], [7.47, 9.58, 2.33], [9.91, 1.5, 0.62], [9.67, 5.05, 5.84], [0.98, 4.23, 7.42], [4.7, 0.96, 0.19], [10.2, 10.05, 1.34], [0.79, 3.27, 1.15], [0.51, 2.23, 9.38], [6.29, 6.91, 0.56], [8.08, 6.9, 5.12], [0.66, 2.94, 5.24], [1.97, 6.21, 0.41], [1.44, 10.0, 2.52], [2.18, 8.11, 6.21], [9.2, 3.69, 10.35], [10.79, 4.22, 3.45], [6.9, 4.15, 5.39], [9.09, 3.34, 1.93], [4.83, 3.01, 1.64], [4.49, 4.77, 4.67], [6.39, 0.84, 9.19], [7.18, 2.33, 0.45], [3.38, 6.0, 6.77], [0.18, 7.77, 1.67], [3.39, 1.3, 9.06], [10.15, 6.58, 3.6], [7.75, 7.19, 9.32], [6.87, 8.16, 7.13], [7.37, 5.68, 7.29], [8.51, 1.04, 2.6], [5.2, 3.0, 9.71], [5.2, 8.2, 2.34], [3.13, 1.31, 2.32], [0.08, 8.89, 7.81], [2.73, 7.86, 2.06], [1.7, 5.8, 2.7], [5.99, 9.31, 0.16], [10.26, 0.38, 7.65], [2.74, 1.32, 4.8], [8.33, 5.04, 3.43], [1.73, 10.37, 8.57], [6.89, 4.97, 9.72], [8.72, 9.57, 6.16], [6.83, 3.0, 3.11], [9.0, 2.95, 4.52], [10.53, 7.7, 5.66], [0.62, 4.65, 9.81], [8.86, 1.47, 9.33], [9.83, 0.93, 5.34], [0.71, 6.51, 7.6], [2.66, 5.83, 9.01], [4.52, 5.18, 10.4]], "Nb": [[8.21, 9.67, 8.76], [4.82, 1.9, 6.94], [9.54, 9.39, 3.74], [10.49, 7.4, 9.87], [5.22, 6.94, 8.62], [6.34, 8.8, 4.56], [0.87, 10.18, 5.49], [4.15, 5.51, 2.03], [5.69, 0.43, 2.47], [4.51, 9.8, 8.93], [7.29, 3.14, 8.15], [1.79, 0.73, 0.3], [1.5, 5.6, 5.13], [7.21, 0.91, 4.84], [0.31, 1.48, 3.05], [1.65, 1.69, 7.13], [3.45, 9.6, 3.99]]}}, "density": {"method": "The volume that VASP's r²SCAN gave after the learned potential's quench.", "known_error": "Against 31 measured amorphous metals it was 3% high on average, and its root-mean-square error in a change was 9%.", "g_per_cm3": 8.09}}